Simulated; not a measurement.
{"formula": "Co3Ni2Pt4", "space_group": "C2/m", "property": "relaxed structure and formation energy", "method": {"name": "r²SCAN", "program": "dft", "known_error": "On magnetic metals in our tests, it missed measured formation enthalpies by 0.08 eV per atom and volumes by 2% on average. Its competing phases and elements may have used any of our builds. Put on one zero, their energies agreed within 0.13 meV per atom in nine of ten, but about one magnetic run in fifty ended in another state."}, "notes": ["A learned potential took the relaxation's first steps, and DFT finished it. No distortion of lower symmetry was looked for, except any that an order of spins or orbitals brings, so the crystal may be unstable against one.", "The values with spin–orbit coupling rest on a further run, with no atom moved and the spins started along c. All the others leave it out.", "The hull is built from a list of measured and predicted phases of these elements, in the same method. Most of those were relaxed by a learned potential and then loosely by DFT, which in a few left the potential's cell as it was.", "In our tests the cohesive energies of 22 transition metals missed by 0.4 eV per atom on average, and a compound carries its elements' errors in proportion.", "The states at the Fermi level are averaged over about 0.1 eV.", "A label such as Co1 counts that element's sites, in the structure's order.", "The formation energy is relative to ferromagnetic fcc Co (lower in r²SCAN than its usual form), ferromagnetic fcc Ni and fcc Pt.", "Our list of phases has no other structure of this formula, so none was compared.", "r²SCAN puts the magnetic metals Cr, Fe and Co too low in energy beside many of their compounds, so one that has been made can seem unstable, most of all where that element is among its competing phases. In our tests, the formation energies of CoSb, Co₂P, Zr₂Co, HfCo₂, FeGe, FeSi and Cr₃Si lay about 0.1 to 0.2 eV per atom above measured ones, but those of Pt's alloys with Cr or Fe (CrPt₃, FePt, FePt₃ and Fe₃Pt) lay about as far below.", "r²SCAN can give a metal moments that are too large, or that the real one lacks, and can choose the wrong order."], "values": {"formation_energy_eV_per_atom": -0.116, "energy_above_hull_meV_per_atom": 19, "cohesive_energy_eV_per_atom": 5.25, "band_gap_eV": 0.0, "states_at_fermi_level_per_eV_per_atom": 0.69, "unenhanced_sommerfeld_coefficient_mJ_per_K2_per_mol_of_atoms": 1.62, "density_g_per_cm3": 15.25, "volume_Å3_per_atom": 13.0, "magnetic_order": "ferromagnetic", "kind_of_order_is_decided_in_this_method": true, "net_moment_μB_per_formula_unit": 9.28, "formation_energy_with_spin_orbit_eV_per_atom": -0.108, "band_gap_with_spin_orbit_eV": 0.0, "states_at_fermi_level_with_spin_orbit_per_eV_per_atom": 0.72, "dimensions_of_bonding": 3, "is_polar": false, "nearest_neighbours_Å": {"Co–Ni": 2.54, "Co–Pt": 2.55}, "neighbours": {"Co1": "8 Pt (4 at 2.61 and 4 at 2.62 Å) and 4 Ni at 2.73 Å [cuboctahedron]", "Co2": "3 Ni (1 at 2.54 and 2 at 2.66 Å), 6 Pt (1 at 2.55, 3 at 2.65 and 2 at 2.68 Å) and 3 Co (2 at 2.57 and 1 at 2.63 Å) [cuboctahedron]", "Ni": "5 Co (1 at 2.54, 2 at 2.66 and 2 at 2.73 Å) and 7 Pt at 2.58 to 2.67 Å [cuboctahedron]", "Pt1": "6 Co at 2.55 to 2.68 Å, 3 Ni (2 at 2.58 and 1 at 2.64 Å) and 3 Pt (1 at 2.65 and 2 at 2.71 Å) [cuboctahedron]", "Pt2": "4 Co (1 at 2.61, 2 at 2.62 and 1 at 2.65 Å), 4 Ni (2 at 2.61, 1 at 2.66 and 1 at 2.67 Å) and 4 Pt (2 at 2.69 and 2 at 2.71 Å) [cuboctahedron]"}, "shortest_distances_of_other_pairs_Å": {"Ni–Ni": 3.8}, "lowest_mixture_of_other_formulas": [{"formula": "Co2Ni3Pt5", "space_group": "C2/m", "share_of_atoms": 0.397, "formation_energy_eV_per_atom": -0.14, "structure_is_from": "Alexandria"}, {"formula": "Co3NiPt4", "space_group": "I4/mmm", "share_of_atoms": 0.381, "formation_energy_eV_per_atom": -0.14, "structure_is_from": "Alexandria"}, {"formula": "Co2NiPt", "space_group": "Cmcm", "share_of_atoms": 0.222, "formation_energy_eV_per_atom": -0.117, "structure_is_from": "our own calculations"}], "energy_above_that_mixture_meV_per_atom": 19}, "structure": {"cell": {"a": 8.142, "b": 3.797, "c": 7.867, "beta": 105.76}, "sites": [["Co", "2a", 0, 0, 0], ["Co", "4i", 0.3322, 0, 0.4491], ["Ni", "4i", 0.3285, 0, 0.7709], ["Pt", "4i", 0.0079, 0, 0.3338], ["Pt", "4i", 0.3327, 0, 0.112]], "relaxed_in": "r²SCAN", "before_relaxation": {"source": "a calculated one from the Alexandria database", "space_group": "C2/m", "cell": {"a": 8.285, "b": 3.786, "c": 7.939, "beta": 106.71}, "sites": [["Co", "2a", 0, 0, 0], ["Co", "4i", 0.3323, 0, 0.4483], ["Ni", "4i", 0.3292, 0, 0.7712], ["Pt", "4i", 0.0097, 0, 0.3352], ["Pt", "4i", 0.3338, 0, 0.1125]]}}, "run_times": {"relaxation_and_ground_state": ["The learned potential PET-OMat, first guess at the structure, which DFT may not use (9 atoms): 8 s on 4 vCPUs (AMD EPYC).", "r²SCAN single point, 2 runs (9 atoms): 17 s (72 k-points, spin-polarised) and 18 s (384 k-points, light settings) on 4 vCPUs (AMD EPYC).", "r²SCAN single point, 28 runs (spin-polarised): from 12 s (9 atoms, 384 k-points, light settings) to 99 s (18 atoms, 192 k-points, light settings) on 16 vCPUs, summing to 15 min.", "r²SCAN relaxation, 3 runs (spin-polarised): from 27 s (9 atoms, 320 k-points, 6 steps) to 47 s (18 atoms, 160 k-points, 7 steps) on 16 vCPUs (AMD EPYC), summing to 1.8 min.", "r²SCAN single point with band energies, 2 runs (9 atoms, 768 k-points, bands at 273 k-points, spin-polarised): 31 to 41 s each on 16 vCPUs (AMD EPYC).", "r²SCAN single point with density of states (9 atoms, 192 k-points, 1,536-point k-mesh for the density of states, spin-polarised): 17 s on 16 vCPUs (AMD EPYC).", "r²SCAN+SOC single point with density of states (9 atoms, 192 k-points, 1,536-point k-mesh for the density of states): 77 s on 16 vCPUs (AMD EPYC).", "Together these used 5.2 vCPU-hours."]}}